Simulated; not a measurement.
{"formula": "Mn2IBr3", "space_group": "P-3m1", "property": "magnetic ordering temperature, exchange couplings and magnons", "method": {"name": "r²SCAN+U+rVV10 (U = 1.7 eV on Mn) fit to collinear orders' energies, with a classical Monte Carlo", "program": "The DFT code and UppASD 6.0.2", "known_error": "On oxides and fluorides with a U it was mostly too low, and came within a quarter of the measured ordering temperature for 7 of 9 in our first test but only 1 of 11 in a second, where it gave 0.1 to 2 times the measured one, and it was far too high for a ferromagnetic iodide."}, "notes": ["These values belong to the calculated collinear order, which may well not be the real one, and another order would have others.", "The couplings are from the energies of collinear orders, with the relaxed crystal held. 19 runs were made, in cells of up to 24 atoms. The k-meshes have 18 to 36 points.", "The Curie–Weiss temperature is much rougher than an ordering temperature, and can have the wrong sign where couplings compete.", "A coupling's neighbours are the number of such pairs that an atom of its first site has, on average.", "With the same couplings, quantum spins S would have mean-field and Curie–Weiss temperatures (S + 1)/S times as large as these classical ones.", "With a U the couplings and magnons may still be too strong. Classical spins order too low, which can hide that in the temperature.", "An element's sites are numbered as they come in the structure.", "The values leave out spin–orbit coupling.", "The remaining notes are on the crystal's structure and ground state.", "In our tests on five chlorides and bromides, the gap in r²SCAN with a U was up to 1.5 eV too narrow.", "With spin–orbit coupling a gap in r²SCAN+U+rVV10 is usually too narrow, so it needn't be nearer the real one than the gap without.", "r²SCAN+U+rVV10 can choose the wrong magnetic order, or give one to a crystal that really has none."], "caution": "Some of these results are doubtful; see the notes after them.", "values": {"neel_temperature_K": null, "mean_field_temperature_K": null, "curie_weiss_temperature_K": 5.5, "model_keeps_the_order": null, "magnon_bandwidth_meV": null, "mean_spins_with_what_they_induce_μB": {"Mn1": 5.0, "Mn2": 5.0}, "chief_couplings": [{"pair": "Mn1–Mn2", "distance_Å": 3.93, "neighbours": 6, "spins": "parallel", "J_meV": 0.69}, {"pair": "Mn1–Mn2", "distance_Å": 7.58, "neighbours": 12, "spins": "opposed", "J_meV": -0.09}, {"pair": "Mn2–Mn2", "distance_Å": 3.93, "neighbours": 4, "spins": "parallel", "J_meV": 0.6}, {"pair": "Mn2–Mn2", "distance_Å": 7.58, "neighbours": 8, "spins": "opposed", "J_meV": -0.06}, {"pair": "Mn2–Mn2", "distance_Å": 7.86, "neighbours": 4, "spins": "parallel", "J_meV": -0.43}, {"pair": "Mn1–Mn1", "distance_Å": 7.86, "neighbours": 6, "spins": "parallel", "J_meV": -0.16}]}, "structure": {"cell": {"a": 7.861, "c": 6.486}, "sites": [["Mn", "1a", 0, 0, 0], ["Mn", "3e", 0.5, 0, 0], ["I", "2d", "1/3", "2/3", 0.2717], ["Br", "6i", 0.1665, 0.8335, 0.7709]], "relaxed_in": "r²SCAN+U+rVV10 (U = 1.7 eV on Mn)", "starting_structure": "a calculated one from the Alexandria database"}, "ground_state": {"method": "r²SCAN+U+rVV10", "program": "dft", "energy_above_hull_meV_per_atom": 7, "magnetic_order": "antiferromagnetic"}, "notes_on_the_results": {"notes": ["They are fitted to E = −Σ J e·e over pairs of unit vectors, so a positive J favours parallel spins. There are 11 couplings, out to 7.9 Å, which take in those of longer bonds. Of the couplings, 5 are too small to tell from none, and taken as none. The fit misses the energies by 0.07 meV per spin, where those energies span 2.9 meV per spin. So large a misfit could hide weak couplings that matter, so the results are rough.", "All of one atom's couplings add up to: Mn1 +4.21, Mn2 +2.95 meV. In such a sum each counts as positive where it favours this order. In the model, parallel spins lie 0.92 meV per spin above this order, with the structure held.", "Cooled in UppASD, the model ends in a spiral or canted state, 0.05 meV per spin below this order. That gain is 2.9% of the cooled state's energy. In that state the Mn1–Mn2 pairs at 3.93 Å that are parallel in this order have a mean cosine of +0.85, and the Mn2–Mn2 pairs at 7.86 Å that are parallel in this order have a mean cosine of +0.45. The gain is under twice what the fit misses its own energies by, so it doesn't show which state is really lower.", "In a classical Monte Carlo (UppASD) the cooled state orders at 5.3 K, against 13 K in mean field. Since that state isn't the collinear order that was calculated, neither of its temperatures is given as a value.", "The remaining notes are on the crystal's structure and ground state.", "The ground state's band edges weren't searched for again with spin–orbit coupling, so its gap with that may be too wide."]}, "run_times": {"this_property": ["r²SCAN+U+rVV10 single point, 16 runs (24 atoms, 18 k-points, spin-polarised): 10 to 34 s each on 16 vCPUs (Intel Xeon), summing to 5.4 min.", "r²SCAN+U+rVV10 single point, 3 runs (12 atoms, 36 k-points, spin-polarised): 21 to 24 s each on 4 vCPUs (Intel Xeon), summing to 67 s.", "UppASD, classical Heisenberg Monte Carlo temperature scan with the model's ground state (8 spins and 90 couplings per cell, supercells of some thousands of spins): 28 s on 16 vCPUs (Intel Xeon).", "Together these used 98 vCPU-minutes."]}}